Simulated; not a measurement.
{"layers_of": "N(CH3)2", "formula": "C2H6N", "series": "Only the coverage changes.", "face": "tetragonal MoSi₂(110)", "about": "Part of a network of reactions for the thermal atomic layer deposition of MoSi2 on itself. The slab was cut from the crystal at rev-vdW-DF2's lattice (a = 3.215, c = 7.867 Å), and is 6.8 Å thick, with its lowest 50% of atoms held and Mo and Si outermost. In rev-vdW-DF2 its surface energy is 8% above that of the lowest face that was tried, (112), at chemical potentials midway between those of the film's equilibria with its two neighbouring solids. In rev-vdW-DF2's tests of this slab with Cl, CO and an adatom, a finer k-mesh than the energies' moved an energy of adsorption by up to 0.005 eV (0.2%), a wider cell (where the site was the same) by 0.007 eV (0.3%), and more held layers by 0.04 eV (2.1%), where the percentages are of those energies' mean size. The film is taken to be this form of the crystal, though it may grow in another, or be amorphous.", "method": "Plane-wave PAW DFT in our DFT code. rev-vdW-DF2 made the structures and vibrations, from starts that learned potentials proposed, and r²SCAN+rVV10, optB88-vdW and RPBE are single points on those structures. optB88-vdW is close kin to rev-vdW-DF2, so their agreement shows little. RPBE has no dispersion, so it binds large fragments too weakly, to the slab and to each other. A star marks what is adsorbed. Energies are electronic, with no zero-point energy unless they say so. PET-MAD ran with D3 dispersion. The slab is Mo28Si56, with its lowest 42 atoms held, in a cell of 1.25 nm² by 25 Å, with a dipole correction. Its k-mesh is 2×2 shifted for structures and 3×3 for energies, which are extrapolated from a Gaussian smearing of 0.2 eV. Each energy had a search for lower electronic states. rev-vdW-DF2's also tested for a magnet, and the other methods have spin only where it found one. Each layer is the lowest that was found with every copy whole and touching the slab, and with no atom of the slab over about 1.8 Å from its site. It has to repeat with the cell, so an order that doesn't fit is missed. Copies may not come within bonding distance, of about 1.25 single bonds, except by metal, Si or B atoms, or as bare P. Nothing here tests a layer against breaking up, or against a compound of the film.", "known_errors": ["Against 9 binding energies of H, O and small molecules on Ru, Rh and Ir, derived from measurements, the mean absolute error was 0.33 eV (29% of the mean size) in rev-vdW-DF2, 0.49 (43%) in r²SCAN+rVV10, 0.33 (29%) in optB88-vdW and 0.29 (25%) in RPBE. In rev-vdW-DF2, all of them were too strong. RPBE's error is mostly that of NH₃ and two alkanes, which it binds too weakly or not at all. In rev-vdW-DF2, 7 differences between them of over 0.2 eV (0.61 on average) were 25% off, and 100% had the right sign. So rev-vdW-DF2 missed our pass mark (0.2 eV and 25%, with differences under 50% off and 85% right in sign). Trends between faces are barely tested. No measured case had a halogen, a precursor or a large ligand, or was on Mo or a compound.", "Against the 7 densest layers seen in vacuum on Ru and Rh, the mean absolute error was 0.10 of a layer (17% of the mean size) in rev-vdW-DF2, 0.14 (23%) in r²SCAN+rVV10, 0.10 (17%) in optB88-vdW and 0.08 (14%) in RPBE. Ours end where one more molecule binds by under 30 kT, partly at assumed temperatures, and Cl's and Br's were 56% and 31% too dense in rev-vdW-DF2, though slow sticking may limit the measured ones. Against 2 measured falls of binding with coverage on Ru, the mean absolute error was 0.18 eV (41% of the mean size) in rev-vdW-DF2, 0.15 (34%) in r²SCAN+rVV10, 0.18 (40%) in optB88-vdW and 0.07 (16%) in RPBE. So rev-vdW-DF2 met our pass mark (20% in the layers, and 0.2 eV and 50% in the falls). No measured case was of a large ligand, or on Mo or a compound.", "For 42 random fragments and faces, a search twice as long from another seed differed by 0.010 eV a copy on average over 216 counts (4% of their mean change with coverage), and 0.24 at worst, where no atom of the slab had moved by over 0.8 Å. Where one had, it was 0.037 eV a copy on average over 69 counts (11% of their mean change with coverage), and 0.23 at worst.", "In 54 random cases with no spin in the narrower cells, VASP's r²SCAN+rVV10 gave the changes in a copy's mean energy with coverage within 0.011 eV of this program's on average (2.4% of their mean size), and 0.05 eV at worst."], "search": "At each count the learned potential PET-MAD began 48 to 96 relaxations, of ordered and random arrangements and of changes to the lowest. Another learned potential also ranked the lowest, with short anneals. DFT relaxed up to 5 of each count, and a lower one may exist.", "reaction": "2 CH4(g) + NH3(g) → N(CH3)2* + 2.5 H2(g)", "how_to_read": "A further copy's energy is the mean for those added since the row before. Structures have z from the clean slab's highest atom, and leave out H. Distances between copies leave out H.", "clean_face_in_rev-vdW-DF2": {"sides_Å": [[12.02, 0.0], [-6.0, 10.42]], "repeats_of_its_smallest_cell": 7, "work_function_eV": 4.45, "highest_atoms_Å": "Si -1.30 7.20 -2.26; Si -4.73 10.17 -2.26; Si 2.13 4.22 -2.26; Si 2.99 8.68 -2.26; Si 5.56 1.24 -2.26; Si 6.42 5.71 -2.26; Si 9.86 2.73 -2.26; Si 0.45 9.17 -2.26; Si 3.02 1.73 -2.26; Si 3.88 6.20 -2.26; Si 10.75 0.25 -2.26; Si 7.31 3.22 -2.26; Si -3.84 7.69 -2.26; Si -0.41 4.71 -2.26; Mo -2.14 9.67 -2.31; Mo 0.43 2.23 -2.31; Mo 1.29 6.70 -2.31; Mo 8.16 0.74 -2.31; Mo 4.72 3.72 -2.31; Mo 5.58 8.19 -2.31; Mo -3.00 5.21 -2.31; Si -0.90 9.43 0.00; Si 1.68 1.99 0.00; Si 2.54 6.45 0.00; Si 9.40 0.50 0.00; Si 5.97 3.48 0.00; Si 6.83 7.94 0.00; Si -1.76 4.97 0.00; Si 0.04 6.94 0.00; Si -3.39 9.92 0.00; Si 3.48 3.96 0.00; Si 4.34 8.43 0.00; Si 6.91 0.99 0.00; Si 7.77 5.45 0.00; Si -0.82 2.48 0.00; Mo -2.57 7.44 -0.11; Mo 0.00 0.00 -0.11; Mo 0.86 4.46 -0.11; Mo 1.72 8.93 -0.11; Mo 4.29 1.49 -0.11; Mo 5.15 5.95 -0.11; Mo 8.59 2.98 -0.11"}, "layers": [{"copies": 1, "per_nm²": 0.8, "each_further_copy_eV": {"rev-vdW-DF2": 1.07, "r²SCAN+rVV10": 1.37, "optB88-vdW": 1.0, "RPBE": 2.19, "range": "1.19 eV, 85% of their mean size (0.37 eV without RPBE)", "signs": "agree"}, "in_rev-vdW-DF2": {"copies_by_their_bonds": {"N to 1 Mo": 1}, "bonds_to_the_slab_Å": {"N–Mo": "2.02"}, "mean_bader_charge_e": -0.35, "work_function_eV": 4.11, "largest_move_of_a_slab_atom_Å": 0.21, "structure_Å": "C 13.13 -0.45 2.95; N 12.00 -0.06 2.12; C 10.81 0.05 2.94"}}, {"copies": 2, "per_nm²": 1.6, "each_further_copy_eV": {"rev-vdW-DF2": 1.21, "r²SCAN+rVV10": 1.48, "optB88-vdW": 1.11, "RPBE": 2.5, "range": "1.39 eV, 88% of their mean size (0.37 eV without RPBE)", "signs": "agree"}, "mean_of_all_copies_eV": {"rev-vdW-DF2": 1.14, "r²SCAN+rVV10": 1.43, "optB88-vdW": 1.06, "RPBE": 2.35}, "in_rev-vdW-DF2": {"copies_by_their_bonds": {"N to 1 Mo and 1 Si": 2}, "bonds_to_the_slab_Å": {"N–Mo": "2.38 to 2.42", "N–Si": "1.90 to 1.91"}, "to_the_nearest_other_copy_Å": "4.10", "mean_bader_charge_e": -0.69, "work_function_eV": 3.68, "largest_move_of_a_slab_atom_Å": 0.45, "structure_Å": "C 1.54 6.20 2.76; N 0.42 5.87 1.86; C -0.67 5.41 2.75; C 6.91 2.10 2.80; N 7.12 3.26 1.91; C 7.37 4.40 2.81"}}, {"copies": 3, "per_nm²": 2.4, "each_further_copy_eV": {"rev-vdW-DF2": 1.05, "r²SCAN+rVV10": 1.38, "optB88-vdW": 0.96, "RPBE": 2.28, "range": "1.32 eV, 93% of their mean size (0.42 eV without RPBE)", "signs": "agree"}, "mean_of_all_copies_eV": {"rev-vdW-DF2": 1.11, "r²SCAN+rVV10": 1.41, "optB88-vdW": 1.03, "RPBE": 2.33}, "in_rev-vdW-DF2": {"copies_by_their_bonds": {"N to 1 Mo and 1 Si": 2, "N to 1 Mo": 1}, "bonds_to_the_slab_Å": {"N–Mo": "2.04 to 2.38", "N–Si": "1.91 to 1.92"}, "to_the_nearest_other_copy_Å": "3.74 to 4.85", "mean_bader_charge_e": -0.59, "work_function_eV": 3.53, "largest_move_of_a_slab_atom_Å": 0.43, "structure_Å": "C 6.74 6.87 2.77; N 6.57 5.70 1.90; C 6.33 4.55 2.79; C 1.55 6.20 2.75; N 0.42 5.86 1.85; C -0.66 5.41 2.75; C 1.24 0.26 2.93; N 0.05 0.07 2.11; C -1.13 0.26 2.94"}}, {"copies": 4, "per_nm²": 3.2, "each_further_copy_eV": {"rev-vdW-DF2": 1.17, "r²SCAN+rVV10": 1.52, "optB88-vdW": 1.06, "RPBE": 2.42, "range": "1.36 eV, 88% of their mean size (0.46 eV without RPBE)", "signs": "agree"}, "mean_of_all_copies_eV": {"rev-vdW-DF2": 1.13, "r²SCAN+rVV10": 1.44, "optB88-vdW": 1.04, "RPBE": 2.35}, "in_rev-vdW-DF2": {"copies_by_their_bonds": {"N to 1 Mo": 2, "N to 1 Mo and 1 Si": 2}, "bonds_to_the_slab_Å": {"N–Mo": "2.04 to 2.41", "N–Si": "1.91"}, "to_the_nearest_other_copy_Å": "3.69", "mean_bader_charge_e": -0.55, "work_function_eV": 3.44, "largest_move_of_a_slab_atom_Å": 0.43, "structure_Å": "C 1.17 0.05 2.98; N -0.01 -0.01 2.13; C -1.17 -0.23 2.99; C 5.92 2.41 2.78; N 5.74 1.24 1.92; C 5.51 0.09 2.82; C -0.77 3.54 2.78; N -0.59 4.72 1.92; C -0.35 5.86 2.82; C 6.32 6.18 2.99; N 5.17 5.97 2.13; C 3.99 5.92 2.98"}}, {"copies": 5, "per_nm²": 4.0, "each_further_copy_eV": {"rev-vdW-DF2": 1.68, "r²SCAN+rVV10": 1.86, "optB88-vdW": 1.61, "RPBE": 3.6, "range": "1.99 eV, 91% of their mean size (0.25 eV without RPBE)", "signs": "agree"}, "mean_of_all_copies_eV": {"rev-vdW-DF2": 1.24, "r²SCAN+rVV10": 1.52, "optB88-vdW": 1.15, "RPBE": 2.6}, "in_rev-vdW-DF2": {"copies_by_their_bonds": {"N to 1 Mo and 1 Si": 3, "N to 1 Mo": 2}, "bonds_to_the_slab_Å": {"N–Mo": "2.06 to 2.40", "N–Si": "1.91 to 1.94"}, "to_the_nearest_other_copy_Å": "3.08 to 3.49", "mean_bader_charge_e": -0.57, "work_function_eV": 3.29, "largest_move_of_a_slab_atom_Å": 0.41, "structure_Å": "C 4.10 5.29 2.91; N 5.09 6.04 2.14; C 5.94 6.88 2.97; C -1.44 0.84 2.74; N -0.39 1.40 1.88; C 0.71 1.77 2.79; C 1.16 10.22 2.96; N 1.81 9.21 2.13; C 2.63 8.36 2.99; C -2.60 9.25 2.80; N -1.67 8.55 1.90; C -0.86 7.69 2.77; C 9.26 4.58 2.80; N 8.15 4.30 1.87; C 7.08 3.76 2.72"}}, {"copies": 6, "per_nm²": 4.8, "each_further_copy_eV": {"rev-vdW-DF2": 1.97, "r²SCAN+rVV10": 2.27, "optB88-vdW": 1.85, "RPBE": 3.71, "range": "1.86 eV, 76% of their mean size (0.42 eV without RPBE)", "signs": "agree"}, "mean_of_all_copies_eV": {"rev-vdW-DF2": 1.36, "r²SCAN+rVV10": 1.65, "optB88-vdW": 1.27, "RPBE": 2.79}, "in_rev-vdW-DF2": {"copies_by_their_bonds": {"N to 1 Mo": 4, "N to 1 Mo and 1 Si": 2}, "bonds_to_the_slab_Å": {"N–Mo": "2.07 to 2.40", "N–Si": "1.92"}, "to_the_nearest_other_copy_Å": "3.12 to 3.25", "mean_bader_charge_e": -0.5, "work_function_eV": 3.25, "largest_move_of_a_slab_atom_Å": 0.45, "structure_Å": "C 5.69 11.76 3.02; N 5.81 10.57 2.18; C 5.66 9.43 3.06; C 7.09 2.94 2.84; N 8.34 3.13 2.14; C 9.30 3.77 3.03; C 0.25 9.79 2.76; N 1.29 10.26 1.84; C 2.47 10.49 2.69; C 3.51 6.40 2.79; N 4.76 6.06 2.14; C 5.80 5.91 3.15; C 2.84 0.62 2.80; N 2.95 1.79 1.93; C 3.27 2.93 2.80; C -1.14 6.92 2.85; N -2.30 7.40 2.12; C -3.35 7.69 3.07"}}, {"copies": 7, "per_nm²": 5.6, "each_further_copy_eV": {"rev-vdW-DF2": 2.93, "r²SCAN+rVV10": 3.15, "optB88-vdW": 2.85, "RPBE": 4.97, "range": "2.12 eV, 61% of their mean size (0.30 eV without RPBE)", "signs": "agree"}, "mean_of_all_copies_eV": {"rev-vdW-DF2": 1.58, "r²SCAN+rVV10": 1.86, "optB88-vdW": 1.49, "RPBE": 3.1}, "in_rev-vdW-DF2": {"copies_by_their_bonds": {"N to 1 Mo": 6, "N to 1 Mo and 1 Si": 1}, "bonds_to_the_slab_Å": {"N–Mo": "2.06 to 2.32", "N–Si": "1.93"}, "to_the_nearest_other_copy_Å": "2.99 to 3.18", "mean_bader_charge_e": -0.44, "work_function_eV": 3.38, "largest_move_of_a_slab_atom_Å": 0.34, "structure_Å": "C 3.21 0.37 2.89; N 4.06 1.27 2.14; C 4.70 2.13 3.11; C 2.17 3.80 2.71; N 1.13 4.53 2.05; C 0.52 5.50 2.92; C 3.80 6.81 2.93; N 4.82 6.11 2.17; C 5.60 5.38 3.14; C 7.93 2.75 3.20; N 8.86 3.13 2.16; C 9.86 3.96 2.80; C -1.73 7.58 3.15; N -2.77 7.45 2.15; C -3.97 7.20 2.90; C 5.80 11.86 2.92; N 5.89 10.65 2.13; C 5.83 9.55 3.07; C 0.45 9.71 2.72; N 1.44 10.25 1.79; C 2.68 10.35 2.57"}}, {"copies": 8, "per_nm²": 6.4, "each_further_copy_eV": {"rev-vdW-DF2": 4.66, "r²SCAN+rVV10": 4.78, "optB88-vdW": 4.59, "RPBE": 7.01, "range": "2.42 eV, 46% of their mean size (0.19 eV without RPBE)", "signs": "agree"}, "mean_of_all_copies_eV": {"rev-vdW-DF2": 1.97, "r²SCAN+rVV10": 2.23, "optB88-vdW": 1.88, "RPBE": 3.59}, "in_rev-vdW-DF2": {"copies_by_their_bonds": {"N to 1 Mo": 5, "N to 1 Mo and 1 Si": 2, "N to 1 Si": 1}, "bonds_to_the_slab_Å": {"N–Mo": "2.05 to 2.29", "N–Si": "1.80 to 1.95"}, "to_the_nearest_other_copy_Å": "2.83 to 2.97", "mean_bader_charge_e": -0.51, "work_function_eV": 3.29, "largest_move_of_a_slab_atom_Å": 0.8, "structure_Å": "C 2.78 9.01 3.12; N 1.69 8.96 2.17; C 0.49 9.10 2.96; C -1.37 1.18 3.24; N -0.92 2.37 2.57; C -0.36 3.33 3.49; C 6.71 5.89 2.86; N 5.51 6.15 2.11; C 4.56 6.58 3.10; C 5.16 3.13 2.85; N 4.63 1.94 2.20; C 4.44 1.05 3.33; C -1.93 6.25 3.03; N -2.37 7.36 2.23; C -2.68 8.35 3.24; C 8.57 3.50 3.14; N 8.17 2.66 2.04; C 7.61 1.45 2.55; C -5.37 9.15 2.58; N -4.72 10.22 1.82; C -4.37 11.32 2.70; C 1.06 6.24 2.74; N 1.79 5.46 1.76; C 2.56 4.47 2.50"}}, {"copies": 9, "per_nm²": 7.2, "mean_of_all_copies_eV": {"rev-vdW-DF2": 2.55, "r²SCAN+rVV10": 2.82, "optB88-vdW": 2.45, "RPBE": 4.23}, "in_rev-vdW-DF2": {"copies_by_their_bonds": {"N to 1 Mo": 3, "N to 1 Mo and 1 Si": 2, "C to 1 Mo; H to 1 Mo; N to 1 Si": 2, "N to 1 Si": 2}, "bonds_to_the_slab_Å": {"C–Mo": "2.49 to 2.56", "H–Mo": "2.02 to 2.04", "N–Mo": "2.03 to 2.43", "N–Si": "1.85 to 1.96"}, "to_the_nearest_other_copy_Å": "2.70 to 2.97", "mean_bader_charge_e": -0.62, "work_function_eV": 3.1, "largest_move_of_a_slab_atom_Å": 1.12, "structure_Å": "C -3.80 7.78 2.76; N -2.61 8.05 2.02; C -1.61 8.75 2.78; C 5.03 4.18 2.59; N 4.09 4.77 1.66; C 3.09 5.49 2.45; C 7.29 -0.78 2.41; N 7.11 0.64 2.34; C 7.39 1.21 3.66; C 0.86 6.77 3.62; N -0.10 6.33 2.64; C -1.28 5.90 3.36; C 5.38 7.20 3.42; N 4.33 8.07 2.96; C 3.58 8.34 4.19; C -0.27 3.08 2.40; N 1.08 3.07 1.88; C 1.90 3.15 3.10; C 12.15 -0.15 3.40; N 11.49 0.21 2.16; C 10.21 0.67 2.65; C 2.67 0.47 2.57; N 3.87 1.15 2.16; C 4.59 1.39 3.38; C 7.68 4.91 3.87; N 7.95 4.70 2.45; C 8.72 3.51 2.29"}}], "denser_layers": "The search stopped once further copies bound over 3.5 eV more weakly than a lone one on PET-MAD. Beyond 7 in the cell further copies bind over 3.5 eV more weakly than a lone one in rev-vdW-DF2, so those rows are forced packings. A real layer may saturate well before that, or take up more by rebuilding the face further.", "whether_the_methods_agree_on_further_copies": {"margin_eV": 0.05, "on_each_member's_sign": {"agree": 8, "disagree": 0}, "on_each_pair's_order": {"agree": 26, "disagree": 0, "too_close_to_tell": 2}}, "doubts": ["Some of these results are doubtful; see the notes after them."], "notes_on_the_results": {"doubts": ["With 9 in the cell, atoms of the slab move by up to 1.1 Å, which the listed structures don't show. So those energies include a lifting of atoms or a rebuilding of the face, which wasn't searched for itself. They can lie several eV a cell above the lowest, so no further copy's energy is listed between such a row and the next."]}, "run_times": ["a search for a fragment's layers with the learned potential PET-MAD (165 atoms): 4,768 s on 16 vCPUs (AMD EPYC).", "anneals by molecular dynamics, and relaxations with a learned potential, and not DFT, 9 runs (93 to 165 atoms): 90 to 146 s each on one shared H100.", "relaxations with a learned potential, and not DFT, 9 runs (93 to 165 atoms): 2 s each on one shared H100.", "rev-vdW-DF2 relaxation of a slab in our DFT code, 39 runs (84 to 165 atoms): 23 to 645 s each on 16 vCPUs (AMD EPYC, Intel Xeon).", "rev-vdW-DF2 single point on a slab in our DFT code, with a search for lower electronic states, 11 runs (84 to 165 atoms): 23 to 1,396 s each on 16 vCPUs (AMD EPYC, Intel Xeon).", "r²SCAN+rVV10 single point on a slab in our DFT code, with a search for lower electronic states, 10 runs (84 to 165 atoms): 89 to 742 s each on 16 vCPUs (AMD EPYC, Intel Xeon).", "optB88-vdW single point on a slab in our DFT code, with a search for lower electronic states, 10 runs (84 to 165 atoms): 34 to 319 s each on 16 vCPUs (AMD EPYC, Intel Xeon).", "RPBE single point on a slab in our DFT code, with a search for lower electronic states, 10 runs (84 to 165 atoms): 31 to 93 s each on 16 vCPUs (AMD EPYC, Intel Xeon)."]}